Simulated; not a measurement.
{"material": "amorphous Si₉₂Y₈ oxide", "family": "silicate, aluminate and oxynitride glasses", "design": {"Al": 0, "Mg": 0, "Sr": 0, "La": 0, "Y": 8, "Sc": 0, "Ta": 0, "Ti": 0, "nitrogen": 0}, "nominal_atomic_percent": {"Si": 31.08, "Y": 2.7, "O": 66.22}, "method": "A learned potential (a NEP fitted to r²SCAN) cooled 16 melts of about 401 atoms from 4136 K at 7 K/ps in LAMMPS. Anions were kept from pairing in the melts, and any percentage of N in the name is of the anions. The densities and neighbours are the potential's, at 300 K, over the 16 that stayed amorphous. The mean coordination counts the anions around a cation, which lie within 2.1 Å of Si and 3 Å of Y. The neighbours are counted in the same way. The rest are means over small cells, which the potential quenched faster. r²SCAN in the DFT code relaxed the atoms without spin, in a cell whose volume the potential had set, and HSE06 was run on the result. A gap lies between a cell's highest filled and lowest empty levels at Γ, so tail and defect states count. The formation energy is from the elements' crystals and O₂ and N₂ molecules, with no correction. The quench is many orders of magnitude faster than any real melt's, and the glass has no hydrogen or pores, so a deposited film may be denser or lighter. This composition may crystallise or unmix when it is really melted.", "check_against_measurements": {"summary": "This method's density was compared with 56 measurements on bulk silicate, aluminate and oxynitride glasses, of which 23 were new after the potential's last refit. It was 4% low on average and 11% low at worst, in the only glass with Ta, and a change between two glasses was off by 3.7% (root mean square). Only one glass had Ti, and every one with nitrogen also had Mg, Sr, Sc, Y or La. The number density is the same quantity over the known mean mass, so it has the same errors. No deposited film was compared, and nor was any gap, formation energy or coordination number.", "properties": {"density": {"bar": "met", "least_change_taken_as_resolved": "8%"}, "number density": {"bar": "met", "least_change_taken_as_resolved": "8%"}}}, "density_g_per_cm3": {"mean": 2.371, "standard_error": 0.012}, "atoms_per_nm3": {"mean": 65.698, "standard_error": 0.281}, "mean_coordination": {"mean": 4.139, "standard_error": 0.008}, "formation_energy_ev_per_atom": {"mean": -2.963, "standard_error": 0.006}, "r2scan_gap_ev": {"mean": 5.159, "standard_error": 0.073}, "hse06_gap_ev": {"mean": 6.245, "standard_error": 0.078}, "each_glass_density_g_per_cm3": [2.344, 2.41, 2.439, 2.308, 2.422, 2.362, 2.367, 2.422, 2.333, 2.464, 2.287, 2.335, 2.36, 2.37, 2.356, 2.356], "neighbours": {"Si": {"O": {"number": 4.001, "distance_angstrom": 1.625}}, "Y": {"O": {"number": 5.718, "distance_angstrom": 2.348}}}, "small_cells": {"asked": 6, "relaxed": 6, "with_hse06": 6, "whose_relaxation_ended_early": 0, "with_crystalline_order": 0}, "run_times": ["a learned potential's quench at 7 K/ps in LAMMPS, 4 melts to a run, 4 runs (400 to 402 atoms): 3,536 to 4,125 s each on 4 vCPUs (AMD EPYC).", "a learned potential's quench of 6 small cells in LAMMPS (80 atoms): 284 s on 4 vCPUs (AMD EPYC).", "r²SCAN relaxation, 6 runs (80 atoms): 18 to 53 s each on 16 vCPUs (AMD EPYC).", "r²SCAN single point, 6 runs (80 atoms): 6 to 14 s each on 16 vCPUs (AMD EPYC, Intel Xeon).", "HSE06 single point, 6 runs (80 atoms): 16 to 30 s each on 16 vCPUs (AMD EPYC, Intel Xeon)."]}